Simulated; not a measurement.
{"material": "amorphous SiO₂/largely crystalline HfO₂ with an oxide layer of 50% Pb and 50% Sr", "family": "dipole layers between amorphous silica and largely crystalline hafnia", "design": {"dopant": "Sr", "codopant": "Pb", "share": 50}, "added_cations_1e14_per_cm2": {"Pb": 3.63, "Sr": 3.63}, "method": "Learned potentials made this structure. NEP89 quenched the two films, and PET-MAD relaxed them, and then, with every mass set to 25 u, melted the middle of the stack at 5000 K, held it at 3200 K for 4.5 ps, cooled it to 1400 K in 9 ps and then to 100 K, and relaxed it. r²SCAN at 500 eV (PAW, Γ point, dipole correction) then relaxed it for up to 12 steps, towards 0.12 eV/Å. Atoms tagged 0 stayed where the potentials put them, and those tagged 2 moved as one body. The undoped stacks' and crystalline oxides' values were calculated beforehand in the DFT code, with the same PAW files. A threshold shift is the vacuum step of a blank, which is the same stack with a layer of HfO₂, less this stack's.", "check_against_measurements": "This method missed its check: for six elements, differences between mean shifts were 0.32 V off, where 0.25 was allowed and predicting no change gives 0.44. That supports a large change's direction, and not its size. The other quantities are unchecked. No measured shift was compared for Pb. Measured with Sr alone, in other stacks: the most negative of five caps of unknown dose (Kirsch et al., Applied Physics Letters, 2008), whose shifts were 0.25 to 0.6 V in size (Sivasubramani et al., VLSI Symposium 2007).", "limits": "There is no silicon channel, gate metal or fixed charge, and the layer was put at the interface by hand. The potentials have no explicit long-range electrostatics. PET-MAD's energies favour large dipoles more than r²SCAN's do, so it probably exaggerates differences between layers. The slab's free faces can set its gap. The melt's height is fixed by an assumed volume for each oxide, which the added thickness mostly repeats.", "note": "This is one small glass. Its step scatters from glass to glass by 0.6 to 1.2 V, depending on the layer, so only the mean of many is a prediction. A state's shares are as the DFT code divides it among the atoms, and another division would give other shares.", "zero_of_the_shifts": "The blank only adds HfO₂ to HfO₂, which should shift nothing, yet its vacuum step lies 0.26 ± 0.05 V from that of the stack with no layer, for an unknown cause. So the zero of these shifts is unsure by about that much, and those from the blank were mostly more negative than the measured ones.", "threshold_shift_of_all_cells_V": {"mean": -1.064, "standard_error": 0.081, "cells": 126, "mean_from_the_stack_with_no_layer": -0.791}, "r2SCAN": {"vacuum_step_hafnia_less_silica_eV": -0.949, "slab_gap_eV": 3.387, "highest_filled_state_shares": {"Si": 0.01, "O": 0.72, "Hf": 0.03, "Pb": 0.23, "Sr": 0.01}, "lowest_empty_state_shares": {"Si": 0.02, "O": 0.38, "Hf": 0.04, "Pb": 0.54, "Sr": 0.02}, "threshold_shift_V": -0.651, "largest_force_left_eV_per_angstrom": 0.094, "dopants": {"Pb": {"effective_coordination_number": 3.16, "oxygen_bond_angstrom": 2.29, "share_of_its_oxygens_on_Si": 0.42, "share_of_its_oxygens_on_Hf": 0.67}, "Sr": {"effective_coordination_number": 5.55, "oxygen_bond_angstrom": 2.541, "share_of_its_oxygens_on_Si": 0.29, "share_of_its_oxygens_on_Hf": 0.79}}, "Si_O_Si_bridges": 44, "oxygens_on_one_Si": 8, "O_O_bonds": 0}, "structure_from_the_learned_potentials": {"cell_angstrom": [10.5, 10.5, 29.0], "elements": "Si Si Si Si O Si O O O O O O O O Si O Si O O O O Si Si O Si O Si Si O Si O Si O O Si O O Si Si O Si O O O Si O Si O O O O O O O O Si O O O Si O O O O O O Si O O O Si O O O O Hf Hf Hf O O Hf O Hf O Hf O O Hf O O Hf Hf O O Hf Hf O O Hf Hf O O O O Hf O O Hf O Hf O O Hf O O O O O O O Hf O O O O Hf Hf O O O O O Hf Hf O O O O O O O O Hf Hf O O O Pb Pb Sr O O Sr O O Pb Sr Sr O Pb", "tags": "1011010101001010100110011001000000101001000111001101111100101101010111101222222221111221111221211111112211122121212122121112112122111222121222221111111111111111", "positions_angstrom": [[3.012, 9.261, 14.819], [0.029, 0.477, 6.099], [5.626, 1.172, 10.934], [1.421, 0.943, 9.762], [0.359, 4.674, 5.46], [10.199, 3.512, 10.477], [9.82, 3.483, 7.482], [9.534, 0.739, 12.163], [0.684, 6.24, 7.67], [7.016, 0.491, 11.465], [0.181, 1.954, 5.448], [3.672, 9.9, 7.751], [10.259, 7.423, 9.9], [10.15, 7.222, 5.471], [4.758, 3.753, 9.419], [7.643, 7.976, 5.549], [10.324, 6.076, 9.006], [6.54, 6.491, 7.347], [8.519, 3.264, 5.179], [4.974, 0.053, 9.936], [0.915, 8.693, 11.864], [5.299, 6.483, 8.359], [2.772, 0.63, 7.15], [4.543, 4.848, 12.604], [8.518, 10.39, 11.322], [7.267, 3.893, 7.401], [9.726, 9.904, 8.62], [3.126, 4.308, 11.952], [4.418, 3.445, 7.85], [9.18, 8.419, 5.975], [9.658, 9.838, 5.3], [4.358, 3.107, 6.28], [4.987, 6.878, 5.268], [2.139, 1.494, 8.378], [0.44, 5.257, 12.654], [1.559, 10.446, 6.308], [4.492, 8.696, 15.324], [0.732, 6.16, 6.04], [6.57, 6.749, 5.758], [5.183, 7.996, 8.984], [3.713, 6.039, 5.931], [9.44, 8.628, 7.594], [3.912, 6.239, 7.535], [5.73, 2.57, 10.014], [4.243, 9.306, 9.216], [1.951, 5.512, 12.031], [8.556, 4.02, 8.356], [9.779, 0.637, 7.544], [4.883, 1.587, 12.295], [9.961, 6.523, 12.318], [2.232, 6.563, 5.538], [0.557, 2.188, 10.259], [5.452, 5.262, 9.433], [8.749, 8.765, 11.769], [8.711, 3.304, 9.817], [10.084, 7.88, 11.452], [7.074, 5.351, 5.108], [8.817, 5.601, 8.679], [10.205, 3.879, 12.063], [9.993, 3.36, 5.871], [0.439, 4.808, 9.824], [2.178, 0.46, 11.166], [3.708, 4.437, 5.583], [0.673, 10.044, 9.355], [3.584, 1.677, 6.191], [0.375, 5.098, 14.234], [7.146, 3.866, 5.777], [3.444, 3.861, 10.398], [3.179, 8.749, 10.366], [8.597, 10.198, 9.69], [2.36, 9.375, 11.629], [5.812, 2.971, 5.546], [1.387, 2.841, 15.642], [0.786, 6.662, 23.839], [7.789, 6.662, 23.832], [4.289, 0.043, 22.361], [6.038, 2.708, 23.462], [7.788, 0.045, 22.363], [6.038, 4.178, 22.069], [9.54, 6.707, 21.876], [9.537, 2.707, 23.468], [3.459, 4.629, 17.705], [5.792, 7.516, 16.501], [7.744, 0.294, 20.288], [0.478, 9.082, 17.079], [6.04, 6.706, 21.876], [9.539, 4.179, 22.078], [5.303, 4.258, 16.816], [9.299, 10.059, 18.3], [6.353, 5.935, 17.8], [7.361, 9.492, 18.62], [7.789, 5.293, 22.359], [7.784, 3.855, 23.889], [0.542, 7.851, 18.819], [0.789, 5.295, 22.364], [7.964, 4.137, 18.367], [4.269, 5.706, 20.17], [2.985, 0.358, 15.178], [1.986, 1.345, 16.69], [2.586, 1.106, 19.61], [6.266, 0.64, 18.284], [9.037, 2.62, 18.886], [2.535, 1.459, 21.879], [2.537, 9.431, 22.078], [9.562, 0.979, 19.714], [0.833, 0.242, 20.326], [6.052, 3.399, 18.686], [0.786, 0.045, 22.365], [6.04, 1.455, 21.879], [6.129, 6.587, 19.718], [2.534, 6.71, 21.881], [5.462, 8.191, 18.613], [4.288, 5.294, 22.36], [1.504, 2.637, 18.852], [4.29, 6.66, 23.834], [6.994, 9.191, 16.65], [9.537, 9.43, 22.073], [4.289, 3.853, 23.887], [4.283, 0.119, 20.263], [6.039, 9.428, 22.072], [5.582, 1.741, 19.741], [7.935, 7.786, 19.609], [7.745, 5.289, 20.18], [0.788, 1.413, 23.839], [0.343, 0.319, 16.106], [9.767, 6.601, 19.62], [2.538, 2.707, 23.465], [0.929, 5.371, 20.18], [7.787, 9.104, 23.889], [0.785, 9.105, 23.89], [3.721, 1.515, 17.817], [3.863, 2.796, 20.121], [2.656, 4.262, 19.442], [2.537, 7.958, 23.466], [4.289, 9.102, 23.888], [0.788, 3.855, 23.892], [1.984, 10.18, 18.152], [7.788, 1.412, 23.838], [4.977, 5.888, 15.554], [4.287, 1.411, 23.834], [2.538, 4.18, 22.076], [9.538, 1.458, 21.882], [6.039, 7.956, 23.462], [9.537, 7.956, 23.462], [9.617, 8.013, 16.095], [9.375, 5.541, 18.017], [1.875, 8.471, 15.624], [5.246, 6.914, 13.424], [2.466, 4.584, 15.033], [9.027, 5.73, 15.597], [7.086, 7.24, 14.901], [2.512, 3.232, 12.956], [2.797, 8.129, 19.766], [4.948, 2.953, 15.368], [7.406, 3.995, 16.46], [8.368, 9.169, 14.808], [0.809, 1.663, 13.437], [5.275, 0.656, 16.152], [3.042, 9.202, 13.124], [5.983, 3.165, 13.375]]}, "structure_after_r2SCAN": {"cell_angstrom": [10.5, 10.5, 29.0], "elements": "Si Si Si Si O Si O O O O O O O O Si O Si O O O O Si Si O Si O Si Si O Si O Si O O Si O O Si Si O Si O O O Si O Si O O O O O O O O Si O O O Si O O O O O O Si O O O Si O O O O Hf Hf Hf O O Hf O Hf O Hf O O Hf O O Hf Hf O O Hf Hf O O Hf Hf O O O O Hf O O Hf O Hf O O Hf O O O O O O O Hf O O O O Hf Hf O O O O O Hf Hf O O O O O O O O Hf Hf O O O Pb Pb Sr O O Sr O O Pb Sr Sr O Pb", "tags": "1011010101001010100110011001000000101001000111001101111100101101010111101222222221111221111221211111112211122121212122121112112122111222121222221111111111111111", "positions_angstrom": [[3.158, 9.301, 14.619], [0.029, 0.477, 6.099], [5.62, 1.168, 10.91], [1.415, 0.954, 9.754], [0.359, 4.674, 5.46], [10.188, 3.507, 10.467], [9.82, 3.483, 7.482], [9.544, 0.75, 12.064], [0.684, 6.24, 7.67], [6.999, 0.456, 11.433], [0.181, 1.954, 5.448], [3.672, 9.9, 7.751], [10.28, 7.437, 9.872], [10.15, 7.222, 5.471], [4.774, 3.752, 9.398], [7.643, 7.976, 5.549], [10.324, 6.075, 9.001], [6.54, 6.491, 7.347], [8.519, 3.264, 5.179], [4.941, 0.037, 9.945], [0.908, 8.707, 11.853], [5.299, 6.483, 8.359], [2.772, 0.63, 7.15], [4.541, 4.926, 12.417], [8.506, 10.392, 11.265], [7.267, 3.893, 7.401], [9.726, 9.904, 8.62], [3.116, 4.362, 11.83], [4.418, 3.445, 7.85], [9.18, 8.419, 5.975], [9.658, 9.838, 5.3], [4.358, 3.107, 6.28], [4.987, 6.878, 5.268], [2.139, 1.494, 8.378], [0.479, 5.277, 12.574], [1.559, 10.446, 6.308], [4.639, 8.74, 15.081], [0.732, 6.16, 6.04], [6.57, 6.749, 5.758], [5.196, 7.996, 8.984], [3.713, 6.039, 5.931], [9.44, 8.628, 7.594], [3.912, 6.239, 7.535], [5.741, 2.559, 9.98], [4.236, 9.294, 9.195], [1.945, 5.568, 11.882], [8.556, 4.02, 8.356], [9.779, 0.637, 7.544], [4.915, 1.625, 12.271], [9.943, 6.52, 12.27], [2.232, 6.563, 5.538], [0.556, 2.196, 10.246], [5.48, 5.256, 9.419], [8.75, 8.768, 11.712], [8.701, 3.294, 9.809], [10.09, 7.884, 11.421], [7.074, 5.351, 5.108], [8.817, 5.601, 8.679], [10.198, 3.896, 12.044], [9.993, 3.36, 5.871], [0.423, 4.799, 9.805], [2.196, 0.457, 11.124], [3.708, 4.437, 5.583], [0.657, 10.054, 9.363], [3.584, 1.677, 6.191], [0.478, 5.154, 14.148], [7.146, 3.866, 5.777], [3.421, 3.86, 10.294], [3.114, 8.72, 10.258], [8.558, 10.192, 9.64], [2.353, 9.362, 11.541], [5.812, 2.971, 5.546], [1.585, 2.95, 15.483], [0.999, 6.714, 23.487], [8.002, 6.713, 23.48], [4.502, 0.095, 22.01], [6.251, 2.759, 23.11], [8.001, 0.096, 22.011], [6.251, 4.23, 21.718], [9.754, 6.758, 21.525], [9.75, 2.759, 23.117], [3.637, 4.708, 17.4], [5.949, 7.584, 16.209], [7.951, 0.361, 19.944], [0.598, 9.18, 16.772], [6.253, 6.757, 21.524], [9.752, 4.23, 21.726], [5.496, 4.326, 16.519], [9.46, 10.136, 17.95], [6.584, 6.004, 17.457], [7.536, 9.56, 18.317], [8.002, 5.344, 22.007], [7.997, 3.907, 23.538], [0.699, 7.911, 18.475], [1.002, 5.346, 22.013], [8.184, 4.182, 18.001], [4.484, 5.745, 19.833], [3.165, 0.4, 14.926], [2.193, 1.417, 16.441], [2.794, 1.156, 19.31], [6.499, 0.734, 17.92], [9.262, 2.68, 18.532], [2.748, 1.51, 21.528], [2.75, 9.483, 21.726], [9.767, 1.044, 19.372], [1.026, 0.291, 19.986], [6.262, 3.494, 18.375], [0.999, 0.097, 22.013], [6.253, 1.507, 21.527], [6.343, 6.625, 19.381], [2.748, 6.761, 21.529], [5.62, 8.23, 18.318], [4.501, 5.345, 22.009], [1.72, 2.679, 18.534], [4.503, 6.712, 23.483], [7.152, 9.229, 16.371], [9.75, 9.481, 21.721], [4.502, 3.904, 23.536], [4.505, 0.174, 19.915], [6.252, 9.479, 21.72], [5.779, 1.805, 19.383], [8.128, 7.84, 19.274], [7.974, 5.331, 19.825], [1.001, 1.464, 23.488], [0.538, 0.421, 15.775], [9.949, 6.641, 19.271], [2.751, 2.758, 23.113], [1.123, 5.427, 19.831], [8.0, 9.155, 23.538], [0.998, 9.156, 23.538], [3.964, 1.561, 17.529], [4.071, 2.859, 19.799], [2.854, 4.315, 19.136], [2.75, 8.009, 23.114], [4.502, 9.154, 23.537], [1.002, 3.907, 23.54], [2.159, 10.246, 17.841], [8.002, 1.464, 23.487], [5.18, 5.943, 15.247], [4.5, 1.462, 23.482], [2.751, 4.231, 21.724], [9.751, 1.51, 21.531], [6.252, 8.007, 23.11], [9.75, 8.008, 23.111], [9.758, 8.161, 15.711], [9.556, 5.619, 17.645], [2.044, 8.502, 15.433], [5.348, 7.024, 13.134], [2.585, 4.741, 14.905], [9.048, 5.898, 15.253], [7.188, 7.402, 14.536], [2.503, 3.294, 12.827], [2.99, 8.16, 19.376], [5.068, 3.031, 15.103], [7.574, 4.032, 16.114], [8.47, 9.358, 14.511], [0.798, 1.74, 13.394], [5.478, 0.718, 15.794], [3.145, 9.159, 12.952], [6.042, 3.323, 13.13]]}, "run_times": ["melt and quench of 2 cells with the learned potential PET-MAD, 64 runs (160 atoms): 3,573 to 6,079 s each on 4 vCPUs (AMD EPYC, Intel Xeon).", "r²SCAN relaxation, 128 runs (160 atoms): 104 to 586 s each on 16 vCPUs (AMD EPYC, Intel Xeon).", "HSE06 single point, 4 runs (160 atoms): 405 to 635 s each on 16 vCPUs (AMD EPYC)."]}